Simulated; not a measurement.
{"material": "amorphous SiO₂/largely crystalline HfO₂ with an oxide layer of 75% Sr and 25% Ta", "family": "dipole layers between amorphous silica and largely crystalline hafnia", "design": {"dopant": "Sr", "codopant": "Ta", "share": 25}, "added_cations_1e14_per_cm2": {"Sr": 5.44, "Ta": 1.81}, "method": "Learned potentials made this structure. NEP89 quenched the two films, and PET-MAD relaxed them, and then, with every mass set to 25 u, melted the middle of the stack at 5000 K, held it at 3200 K for 4.5 ps, cooled it to 1400 K in 9 ps and then to 100 K, and relaxed it. r²SCAN at 500 eV (PAW, Γ point, dipole correction) then relaxed it for up to 12 steps, towards 0.12 eV/Å. Atoms tagged 0 stayed where the potentials put them, and those tagged 2 moved as one body. The undoped stacks' and crystalline oxides' values were calculated beforehand in the DFT code, with the same PAW files. A threshold shift is the vacuum step of a blank, which is the same stack with a layer of HfO₂, less this stack's.", "check_against_measurements": "This method missed its check: for six elements, differences between mean shifts were 0.32 V off, where 0.25 was allowed and predicting no change gives 0.44. That supports a large change's direction, and not its size. The other quantities are unchecked. Measured with Sr alone, in other stacks: the most negative of five caps of unknown dose (Kirsch et al., Applied Physics Letters, 2008), whose shifts were 0.25 to 0.6 V in size (Sivasubramani et al., VLSI Symposium 2007).", "limits": "There is no silicon channel, gate metal or fixed charge, and the layer was put at the interface by hand. The potentials have no explicit long-range electrostatics. PET-MAD's energies favour large dipoles more than r²SCAN's do, so it probably exaggerates differences between layers. The slab's free faces can set its gap. The melt's height is fixed by an assumed volume for each oxide, which the added thickness mostly repeats.", "note": "This is one small glass. Its step scatters from glass to glass by 0.6 to 1.2 V, depending on the layer, so only the mean of many is a prediction. A state's shares are as the DFT code divides it among the atoms, and another division would give other shares.", "zero_of_the_shifts": "The blank only adds HfO₂ to HfO₂, which should shift nothing, yet its vacuum step lies 0.26 ± 0.05 V from that of the stack with no layer, for an unknown cause. So the zero of these shifts is unsure by about that much, and those from the blank were mostly more negative than the measured ones.", "threshold_shift_of_all_cells_V": {"mean": -0.908, "standard_error": 0.078, "cells": 128, "mean_from_the_stack_with_no_layer": -0.643}, "r2SCAN": {"vacuum_step_hafnia_less_silica_eV": -2.189, "slab_gap_eV": 2.547, "highest_filled_state_shares": {"O": 0.95, "Si": 0.03, "Hf": 0.0, "Sr": 0.02, "Ta": 0.0}, "lowest_empty_state_shares": {"O": 0.4, "Si": 0.0, "Hf": 0.59, "Sr": 0.01, "Ta": 0.0}, "threshold_shift_V": 1.191, "largest_force_left_eV_per_angstrom": 0.115, "dopants": {"Sr": {"effective_coordination_number": 4.81, "oxygen_bond_angstrom": 2.498, "share_of_its_oxygens_on_Si": 0.48, "share_of_its_oxygens_on_Hf": 0.44}, "Ta": {"effective_coordination_number": 4.43, "oxygen_bond_angstrom": 1.916, "share_of_its_oxygens_on_Si": 0.0, "share_of_its_oxygens_on_Hf": 0.7}}, "Si_O_Si_bridges": 44, "oxygens_on_one_Si": 8, "O_O_bonds": 0}, "structure_from_the_learned_potentials": {"cell_angstrom": [10.5, 10.5, 30.0], "elements": "O O Si Si Si Si O Si O O O Si O O O O O O O O Si Si Si Si O O O O O O O Si O O O O O O Si O Si O O O Si Si Si Si O O Si Si Si O O O Si O O O O O O Si Si Si O O O O O O Hf O O O Hf O Hf O O Hf Hf O Hf O O O O Hf O Hf Hf O O O O O O O O O O O O O O O O Hf O O Hf Hf O Hf O O O O Hf Hf Hf O Hf Hf Hf Hf O O O O O O Hf O O O O Hf Hf O O Hf Sr O O O Sr O Sr Ta O O O O Sr Sr Sr O O Ta O", "tags": "0100001111100111010100100100001000100110110110111110111110110001001100001121112222212221222111221122212121111112122221121212122112112221121121211111111111111111111", "positions_angstrom": [[1.488, 1.186, 7.278], [3.803, 1.534, 10.212], [5.208, 3.607, 6.622], [2.001, 6.512, 8.843], [0.108, 1.765, 7.973], [2.524, 10.424, 7.052], [0.203, 3.42, 11.552], [7.068, 3.05, 14.616], [4.466, 5.257, 10.303], [4.182, 0.633, 12.632], [6.296, 3.379, 13.187], [10.142, 4.735, 8.273], [2.964, 9.984, 8.571], [8.604, 7.802, 12.027], [4.815, 9.648, 10.576], [8.53, 2.375, 14.05], [0.076, 7.246, 5.479], [9.844, 6.522, 14.116], [6.92, 10.474, 6.491], [6.438, 6.911, 14.752], [5.449, 0.636, 6.825], [6.545, 5.991, 6.764], [4.003, 5.088, 11.864], [3.738, 6.014, 6.487], [5.057, 3.62, 8.239], [6.492, 3.822, 10.395], [7.717, 6.801, 6.008], [5.443, 2.107, 6.146], [2.614, 6.814, 5.655], [1.752, 9.341, 6.121], [2.141, 7.326, 10.209], [5.653, 4.68, 9.302], [9.348, 0.839, 7.464], [1.266, 7.563, 7.847], [8.377, 4.395, 12.062], [9.539, 5.99, 7.452], [3.376, 6.123, 8.072], [2.999, 8.734, 12.215], [9.676, 4.596, 11.111], [9.103, 8.836, 6.594], [4.368, 9.553, 12.16], [0.3, 1.641, 9.613], [10.342, 3.314, 7.492], [7.654, 1.843, 11.607], [7.135, 3.386, 11.79], [9.23, 7.217, 6.408], [3.461, 1.87, 11.759], [5.182, 7.203, 13.781], [5.1, 5.887, 12.76], [9.214, 4.442, 9.572], [0.457, 1.865, 11.214], [4.172, 0.146, 9.45], [2.106, 7.415, 11.819], [9.987, 0.955, 12.152], [10.374, 5.955, 11.509], [0.784, 7.966, 12.58], [9.841, 7.082, 12.632], [7.96, 9.428, 8.688], [1.889, 1.538, 11.886], [7.943, 10.369, 13.418], [6.523, 4.466, 6.196], [3.907, 4.44, 6.059], [3.986, 0.092, 6.305], [8.532, 1.203, 12.865], [1.427, 7.761, 6.23], [8.323, 10.082, 7.262], [10.151, 0.837, 15.918], [2.629, 5.909, 12.223], [5.176, 6.732, 6.297], [1.083, 5.178, 8.883], [6.45, 5.825, 8.415], [5.37, 0.556, 8.444], [7.456, 1.303, 20.07], [9.227, 5.942, 16.901], [7.518, 4.183, 22.699], [2.234, 0.184, 20.801], [5.685, 9.148, 18.634], [9.272, 5.531, 20.675], [7.519, 7.964, 24.078], [0.524, 6.717, 22.496], [4.019, 4.188, 22.708], [5.77, 5.299, 22.982], [4.017, 7.966, 24.084], [5.904, 7.993, 20.236], [5.769, 0.055, 22.99], [0.519, 4.188, 22.708], [9.269, 1.418, 24.471], [5.765, 0.395, 20.859], [2.268, 1.422, 24.478], [4.019, 2.718, 24.102], [5.769, 1.42, 24.468], [0.416, 7.107, 20.511], [7.785, 7.036, 20.365], [9.256, 8.089, 21.07], [2.269, 9.115, 24.515], [2.269, 3.867, 24.521], [2.489, 2.7, 20.39], [7.477, 5.613, 18.699], [9.265, 3.863, 24.52], [0.522, 9.442, 22.698], [4.011, 1.469, 22.515], [2.302, 8.047, 20.503], [2.267, 6.672, 24.462], [3.82, 7.43, 14.581], [7.517, 1.465, 22.513], [5.076, 2.576, 19.237], [8.511, 7.875, 18.564], [5.721, 5.458, 20.809], [2.203, 5.573, 20.907], [5.842, 4.426, 19.05], [3.99, 0.062, 18.656], [4.007, 6.718, 22.498], [2.216, 9.244, 18.809], [0.521, 7.965, 24.083], [5.771, 9.111, 24.51], [2.269, 0.061, 22.996], [7.519, 9.438, 22.692], [1.062, 0.72, 18.52], [7.05, 0.179, 18.479], [4.017, 9.442, 22.698], [2.003, 4.288, 19.254], [0.519, 2.718, 24.103], [3.985, 1.297, 20.345], [9.27, 6.668, 24.45], [0.646, 1.516, 20.41], [9.269, 5.298, 22.982], [2.268, 5.305, 22.987], [3.969, 6.814, 20.374], [3.839, 5.288, 19.0], [5.772, 3.864, 24.521], [5.579, 4.974, 17.097], [1.618, 8.278, 17.046], [5.767, 6.671, 24.449], [0.521, 1.47, 22.516], [7.519, 2.716, 24.099], [0.145, 3.314, 19.694], [9.279, 0.726, 20.671], [9.268, 9.108, 24.508], [0.558, 5.861, 18.745], [9.288, 4.498, 18.629], [9.27, 0.055, 22.991], [9.556, 8.703, 16.101], [7.517, 6.711, 22.494], [7.099, 6.155, 16.449], [4.301, 2.092, 16.791], [0.318, 8.617, 19.11], [10.049, 3.316, 17.121], [7.709, 3.15, 19.314], [1.096, 9.469, 14.798], [6.176, 7.997, 17.151], [9.925, 4.408, 14.828], [10.047, 7.681, 17.49], [5.482, 8.627, 12.887], [6.305, 1.985, 15.518], [2.224, 3.362, 17.485], [7.558, 4.392, 15.37], [3.594, 6.606, 16.708], [7.835, 10.398, 15.821], [7.478, 9.37, 10.905], [2.26, 1.151, 15.898], [3.764, 3.444, 12.117], [0.842, 1.787, 16.932], [3.884, 8.015, 18.635]]}, "structure_after_r2SCAN": {"cell_angstrom": [10.5, 10.5, 30.0], "elements": "O O Si Si Si Si O Si O O O Si O O O O O O O O Si Si Si Si O O O O O O O Si O O O O O O Si O Si O O O Si Si Si Si O O Si Si Si O O O Si O O O O O O Si Si Si O O O O O O Hf O O O Hf O Hf O O Hf Hf O Hf O O O O Hf O Hf Hf O O O O O O O O O O O O O O O O Hf O O Hf Hf O Hf O O O O Hf Hf Hf O Hf Hf Hf Hf O O O O O O Hf O O O O Hf Hf O O Hf Sr O O O Sr O Sr Ta O O O O Sr Sr Sr O O Ta O", "tags": "0100001111100111010100100100001000100110110110111110111110110001001100001121112222212221222111221122212121111112122221121212122112112221121121211111111111111111111", "positions_angstrom": [[1.488, 1.186, 7.278], [3.821, 1.53, 10.222], [5.208, 3.607, 6.622], [2.001, 6.512, 8.843], [0.108, 1.765, 7.973], [2.524, 10.424, 7.052], [0.105, 3.271, 11.612], [6.875, 2.659, 14.434], [4.457, 5.234, 10.288], [4.194, 0.617, 12.643], [6.194, 3.068, 12.974], [10.142, 4.735, 8.273], [2.964, 9.984, 8.571], [8.605, 7.539, 12.336], [4.789, 9.617, 10.576], [8.361, 2.042, 13.885], [0.076, 7.246, 5.479], [10.348, 6.343, 14.121], [6.92, 10.474, 6.491], [6.585, 6.82, 14.599], [5.449, 0.636, 6.825], [6.545, 5.991, 6.764], [4.0, 5.045, 11.839], [3.738, 6.014, 6.487], [5.057, 3.62, 8.239], [6.533, 3.845, 10.34], [7.717, 6.801, 6.008], [5.443, 2.107, 6.146], [2.614, 6.814, 5.655], [1.752, 9.341, 6.121], [2.237, 7.354, 10.17], [5.653, 4.68, 9.302], [9.348, 0.839, 7.464], [1.266, 7.563, 7.847], [8.342, 4.337, 12.089], [9.539, 5.99, 7.452], [3.376, 6.123, 8.072], [2.99, 8.744, 12.261], [9.645, 4.474, 11.111], [9.103, 8.836, 6.594], [4.379, 9.538, 12.168], [0.319, 1.618, 9.601], [10.342, 3.314, 7.492], [7.815, 1.852, 11.325], [7.15, 3.286, 11.687], [9.23, 7.217, 6.408], [3.451, 1.84, 11.762], [5.243, 7.081, 13.742], [5.153, 5.773, 12.719], [9.208, 4.399, 9.564], [0.443, 1.742, 11.207], [4.172, 0.146, 9.45], [2.162, 7.43, 11.767], [10.0, 0.754, 12.094], [10.4, 5.81, 11.473], [0.752, 7.933, 12.367], [9.978, 6.888, 12.659], [7.96, 9.428, 8.688], [1.887, 1.477, 11.873], [7.693, 10.186, 12.911], [6.523, 4.466, 6.196], [3.907, 4.44, 6.059], [3.986, 0.092, 6.305], [8.457, 1.007, 12.583], [1.427, 7.761, 6.23], [8.323, 10.082, 7.262], [9.732, 0.3, 15.713], [2.671, 5.933, 12.199], [5.176, 6.732, 6.297], [1.083, 5.178, 8.883], [6.45, 5.825, 8.415], [5.37, 0.556, 8.444], [7.118, 0.707, 19.69], [8.973, 5.448, 16.595], [7.193, 3.463, 22.341], [1.913, -0.48, 20.433], [5.322, 8.618, 18.436], [8.964, 4.86, 20.324], [7.194, 7.244, 23.72], [0.199, 5.997, 22.139], [3.694, 3.468, 22.351], [5.444, 4.579, 22.624], [3.692, 7.246, 23.726], [5.57, 7.34, 19.966], [5.444, -0.665, 22.633], [0.194, 3.467, 22.35], [8.943, 0.698, 24.113], [5.427, -0.304, 20.467], [1.943, 0.702, 24.12], [3.693, 1.998, 23.744], [5.444, 0.7, 24.11], [0.088, 6.446, 20.18], [7.452, 6.39, 20.04], [8.928, 7.404, 20.781], [1.944, 8.395, 24.157], [1.944, 3.147, 24.163], [2.142, 2.059, 20.078], [7.182, 4.995, 18.385], [8.94, 3.143, 24.162], [0.196, 8.721, 22.34], [3.686, 0.749, 22.157], [1.964, 7.384, 20.23], [1.942, 5.952, 24.104], [3.908, 7.256, 14.577], [7.192, 0.745, 22.155], [4.789, 1.959, 18.921], [8.174, 7.231, 18.258], [5.402, 4.772, 20.447], [1.895, 4.896, 20.576], [5.525, 3.825, 18.655], [3.632, -0.504, 18.308], [3.682, 5.997, 22.14], [1.879, 8.648, 18.583], [0.196, 7.245, 23.725], [5.446, 8.391, 24.152], [1.944, -0.659, 22.638], [7.194, 8.718, 22.334], [0.751, 0.116, 18.173], [6.722, -0.401, 18.126], [3.692, 8.722, 22.34], [1.693, 3.657, 18.918], [0.194, 1.998, 23.745], [3.655, 0.7, 20.0], [8.945, 5.948, 24.092], [0.308, 0.873, 20.048], [8.944, 4.578, 22.624], [1.943, 4.585, 22.629], [3.648, 6.171, 20.039], [3.51, 4.675, 18.651], [5.447, 3.144, 24.163], [5.262, 4.573, 16.776], [1.255, 7.725, 16.78], [5.442, 5.95, 24.091], [0.195, 0.75, 22.158], [7.194, 1.996, 23.741], [-0.181, 2.637, 19.266], [8.936, 0.111, 20.281], [8.942, 8.388, 24.15], [0.282, 5.22, 18.429], [8.993, 3.901, 18.275], [8.945, -0.665, 22.633], [9.158, 8.248, 15.891], [7.192, 5.991, 22.136], [6.845, 5.782, 16.311], [3.963, 1.419, 16.415], [-0.025, 8.028, 18.853], [9.809, 2.863, 16.7], [7.408, 2.536, 18.901], [0.754, 9.037, 14.639], [5.815, 7.484, 16.978], [9.664, 4.146, 14.562], [9.757, 7.175, 17.176], [5.462, 8.55, 12.882], [6.07, 1.558, 15.252], [1.989, 2.744, 17.175], [7.298, 4.021, 15.186], [3.204, 6.047, 16.386], [7.406, 9.767, 15.302], [7.412, 8.812, 10.806], [1.849, 0.658, 15.505], [3.682, 3.428, 12.119], [0.481, 1.258, 16.621], [3.534, 7.434, 18.366]]}, "run_times": ["melt and quench of 2 cells with the learned potential PET-MAD, 64 runs (163 atoms): 2,571 to 5,003 s each on 4 vCPUs (AMD EPYC, Intel Xeon).", "r²SCAN relaxation, 128 runs (163 atoms): 130 to 856 s each on 16 vCPUs (AMD EPYC, Intel Xeon).", "HSE06 single point, 4 runs (163 atoms): 419 to 709 s each on 16 vCPUs (AMD EPYC, Intel Xeon)."]}